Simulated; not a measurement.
{"material": "Pm-3m BaMoO₃(100) on Pm-3m Ba₃SnO(100)", "family": "joints between two conductors", "design": {"substrate": "Ba3SnO", "film": "BaMoO3", "fit": 1}, "method": "One abrupt interface between two stoichiometric slabs in vacuum, at 0 K, with the film strained to the substrate. Indices are on the axes of each space group's standard setting. Each crystal was relaxed beforehand in r²SCAN+rVV10 in VASP. The learned potential PET-MAD ranked its faces and endings, and with D3 chose the arrangement, and but for magnetic metals and some other magnets set the film's thinning and inner displacements and each slab's far face, which DFT holds as they are. r²SCAN+rVV10 in our DFT code (PAW, 480 eV, dipole correction) relaxed up to 6 Å on each side of the interface, and the same atoms of each slab alone, for up to three pairs of endings. The values are those of the pair with the highest work of separation less the cost of its two cuts, which is the potential's less what the bare slabs gain in DFT.", "check_against_measurements": {"summary": "The works were compared with published values for 30 pairs. The 6 pairs of solid elements, whose values rest on estimated surface energies, were 0.27 J/m² off (root mean square), but the 24 of a metal on a carbide, nitride or boride, mostly measured as liquid drops and then raised by 28% (the median by which the solid metals' calculated surface energies exceed their liquids' measured surface tensions), were 1.3 J/m² too high on average, and their differences hardly beat predicting none (1.15 against 1.26 J/m²). The work functions of 41 faces, nearly all of elements, were 0.31 eV off, and 0.11 eV too low on average. Works between other compounds, and the distance, are unchecked. About a fifth of the library was added after this comparison: most of its magnets, ordered alloys and semimetals, every crystal of over 24 atoms, and those with Pr, Nd or a noble gas.", "properties": {"work of separation": {"bar": "missed, with an error in a change of 1.18 J/m², against a bar of 0.45 and 1.44 for predicting no change", "least_change_taken_as_resolved": "1.45 J/m²"}, "contact potential": {"bar": "missed, with an error in a change of 0.41 eV, against a bar of 0.30 and 0.82 for predicting no change", "least_change_taken_as_resolved": "0.45 eV"}}}, "warnings": ["Nothing tests how far the two crystals would react in time, or whether this interface could be grown. Other faces, endings or oxygen contents can give very different values."], "caution": "Some of these results are doubtful; see the notes after them.", "substrate": {"formula": "Ba3SnO", "space_group": "Pm-3m", "lattice_lengths_A": [5.438, 5.438, 5.438], "face": "(100)", "cells_in_the_ending": 1, "outer_planes_before_relaxing": "Ba₂O, BaSn at 2.7 Å", "on_the_relaxed_bare_face": "each element's outermost atom lies at a depth of 0.0 Å for Ba, 0.2 Å for O and 2.6 Å for Sn", "bare_work_function_eV": 2.62}, "film": {"formula": "BaMoO3", "space_group": "Pm-3m", "lattice_lengths_A": [4.03, 4.03, 4.03], "face": "(100)", "cells_in_the_ending": 1, "outer_planes_before_relaxing": "MoO₂, BaO at 2.0 Å", "on_the_relaxed_bare_face": "each element's outermost atom lies at a depth of 0.0 Å for O, 0.1 Å for Mo and 2.1 Å for Ba", "note": "The lattice lengths are the unstrained crystal's, and the bare levels the strained film's.", "bare_work_function_eV": 2.98}, "fit": "2 cells of BaMoO₃(100) on 1 of Ba₃SnO(100), with [01-1] along [010], in 29.6 Å² and 45 atoms; the film is strained by −4.6% and −4.6% in the plane and +4.2% along its normal", "values": {"work_of_separation_J_per_m2": 2.68, "shortest_distance_across_A": 2.13, "contact_potential_eV": 0.36}, "standard_errors": {}, "definitions": {"work_of_separation_J_per_m2": "The energy to part the interface into two relaxed slabs, with the film still strained.", "shortest_distance_across_A": "The shortest distance between an atom of the substrate and one of the film.", "contact_potential_eV": "The film's work function less the substrate's, on the bare faces that join."}, "search": ["the learned potential PET-MAD, with D3's dispersion, relaxed 32 placings of 4 pairs of endings, and has a work of separation of 2.43 J/m² for this one", "Ba₃SnO ends, before relaxing and in one cell of its face, in Ba₂O, BaSn at 2.7 Å", "BaMoO₃ ends, before relaxing and in one cell of its face, in MoO₂, BaO at 2.0 Å"], "other_endings": ["in the same DFT with Ba₃SnO ending in BaSn, Ba₂O at 2.7 Å, which ranks 1.36 J/m² behind: contact potential −0.02 eV and work of separation 1.31 J/m², with a bare work function of 2.99 eV for Ba₃SnO and O–Ba nearest across (its joined cell's furthest atom, of Mo, moved 0.43 Å)"], "bonding": "shortest distance across 2.13 Å (Mo–O, the film's atom first); contacts within 1.17 times their covalent radii and 0.7 Å of both atoms' shortest: Mo–O 3.4 per nm² at 2.13 Å, O–Ba 27.1 per nm² at 2.83 Å, Mo–Ba 13.5 per nm² at 3.49–3.50 Å", "structure": {"cell_A": [[5.438, 0.0, 0.0], [0.0, 5.438, 0.0], [0.0, 0.0, 40.32]], "symbols": "Ba Sn Ba Ba O Ba Sn Ba Ba O Ba Sn Ba Ba O Ba O Mo O O Ba O Mo O O Ba O Mo O O Ba O Mo O O Ba O Mo O O Ba O Mo O O", "substrate_atoms": 15, "positions_from_the_learned_potential_A": [[2.71, 2.72, 6.93], [5.43, 0.01, 7.41], [5.44, 2.73, 9.82], [2.71, 0.01, 9.82], [2.7, 2.73, 9.67], [2.72, 2.72, 12.53], [0.0, 0.0, 12.53], [0.0, 2.72, 15.25], [2.72, 0.0, 15.25], [2.72, 2.72, 15.25], [2.72, 2.72, 17.97], [0.0, 5.44, 17.92], [0.01, 2.72, 20.74], [2.73, 0.0, 20.74], [2.73, 2.72, 20.63], [0.01, 2.72, 33.37], [0.01, 5.44, 33.39], [0.01, 5.44, 31.29], [1.37, 1.36, 31.3], [4.09, 1.36, 31.3], [0.01, 2.72, 29.18], [0.01, 5.44, 29.16], [0.01, 5.44, 27.1], [1.37, 1.36, 27.07], [4.09, 1.36, 27.07], [0.01, 2.72, 24.97], [0.01, 5.44, 24.98], [0.01, 5.44, 22.94], [1.36, 1.35, 22.8], [4.09, 1.35, 22.8], [2.73, 0.0, 33.37], [2.73, 2.72, 33.39], [2.73, 2.72, 31.29], [4.09, 4.08, 31.3], [1.37, 4.08, 31.3], [2.73, 5.44, 29.18], [2.73, 2.72, 29.16], [2.73, 2.72, 27.07], [4.09, 4.08, 27.07], [1.37, 4.08, 27.07], [2.73, 5.43, 24.97], [2.73, 2.72, 24.97], [2.73, 2.72, 22.76], [4.09, 4.08, 22.8], [1.37, 4.08, 22.81]], "relaxed_positions_A": [[2.71, 2.72, 6.93], [5.43, 0.01, 7.41], [5.44, 2.73, 9.82], [2.71, 0.01, 9.82], [2.7, 2.73, 9.67], [2.72, 2.72, 12.53], [0.0, 0.0, 12.53], [0.0, 2.72, 15.25], [2.72, 0.0, 15.25], [2.72, 2.72, 15.25], [2.72, 2.72, 17.96], [0.0, 5.44, 17.9], [0.01, 2.72, 20.7], [2.73, -0.0, 20.7], [2.72, 2.72, 20.64], [0.01, 2.72, 33.37], [0.01, 5.44, 33.39], [0.01, 5.44, 31.29], [1.37, 1.36, 31.3], [4.09, 1.36, 31.3], [0.01, 2.72, 29.18], [0.01, 5.44, 29.16], [0.01, 5.44, 27.08], [1.37, 1.36, 27.07], [4.08, 1.36, 27.07], [0.01, 2.72, 24.95], [0.01, 5.44, 24.99], [0.01, 5.44, 22.9], [1.37, 1.36, 22.78], [4.08, 1.36, 22.78], [2.73, 0.0, 33.37], [2.73, 2.72, 33.39], [2.73, 2.72, 31.29], [4.09, 4.08, 31.3], [1.37, 4.08, 31.3], [2.72, 5.44, 29.18], [2.73, 2.72, 29.16], [2.73, 2.72, 27.06], [4.08, 4.07, 27.07], [1.37, 4.08, 27.07], [2.73, 5.44, 24.95], [2.73, 2.72, 24.97], [2.73, 2.72, 22.77], [4.09, 4.08, 22.78], [1.37, 4.08, 22.78]], "largest_force_eV_per_A": 0.017}, "notes_on_the_results": {"warnings": ["Ba₃SnO has few states at its Fermi level, which its faces, strain or doping can therefore move, and it's calculated without spin–orbit coupling."]}, "run_times": ["structure search with the learned potential PET-MAD and D3 (45 atoms): 86 s on 16 vCPUs (AMD EPYC).", "r²SCAN+rVV10 relaxation of a slab in our DFT code, 5 runs (15 to 45 atoms): 97 to 649 s each on 16 vCPUs (Intel Xeon).", "r²SCAN+rVV10 single point of a slab in our DFT code, 5 runs (15 to 45 atoms): 89 to 1,369 s each on 16 vCPUs (AMD EPYC, Intel Xeon)."]}